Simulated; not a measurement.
{"formula": "Sr2Pd3Bi2", "space_group": "C2/m", "property": "Bader charges", "method": {"name": "r²SCAN+rVV10, with Bader's analysis of the density", "program": "our DFT code", "known_error": "In our tests on over 100 crystals, our DFT code's and VASP's mean charges of an element differed by 0.01 e in the median, and by about 0.3 e at most, in perchlorates, where our DFT code's match a calculation with all the electrons."}, "notes": ["Sites are numbered by element in the order of the structure's list, and are given only where an element's atoms differ by 0.05 e or more.", "A Bader charge is not an oxidation state: in a salt it's usually smaller, and in an alloy it also counts how the atoms share the space.", "Our own script averages the atoms' charges, and gives any maximum of the density on a bond between two like atoms of a non-metal or metalloid to those atoms.", "Electrons between the atoms, as in an electride, count as an atom's unless the density has a maximum there.", "The values leave out spin–orbit coupling."], "structure": {"cell": {"a": 11.549, "b": 4.516, "c": 7.183, "beta": 113.88}, "sites": [["Sr", "4i", 0.3663, 0, 0.2445], ["Pd", "2a", 0, 0, 0], ["Pd", "4i", 0.1023, 0, 0.4261], ["Bi", "4i", 0.3485, 0, 0.7557]], "relaxed_in": "r²SCAN+rVV10", "starting_structure": "a calculated one from the Alexandria database"}, "values": {"mean_charges_e": {"Sr": 1.35, "Pd": -0.66, "Bi": -0.36}, "charges_of_unlike_sites_e": {"Pd1": -0.55, "Pd2": -0.71}, "mean_basin_volumes_Å3": {"Sr": 19.4, "Pd": 23.8, "Bi": 30.5}}, "ground_state": {"method": "r²SCAN+rVV10", "program": "our DFT code", "energy_above_hull_meV_per_atom": 95, "magnetic_order": "none"}, "run_times": {"this_property": ["Our DFT code, r²SCAN+rVV10 single point with Bader charges (7 atoms, 525 k-points): 19 s on 16 vCPUs (AMD EPYC)."]}}